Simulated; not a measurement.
{"formula": "Rb2NaRhBr6", "space_group": "P-3m1", "property": "refractive index and optical absorption", "method": {"name": "r²SCAN+rVV10 by independent particles, moved to HSE06's gap, without excitons, local fields, phonons or spin–orbit coupling", "program": "dft", "known_error": "In our tests on 54 crystals with direct gaps over 1.2 eV, it missed the refractive index measured below the gap by 3% on average, while Abbe numbers were about a quarter too high, and absorption near the edge was often only half the measured."}, "notes": ["If this gap lies between the filled and the empty d levels of Rh, excitations within that shell can absorb light far below it.", "The onsets share the error of HSE06's gap. In our tests on 13 compounds of Ru, Rh or Os without moments, to which it gave under 2.3 eV, HSE06's gap was always wider than the measured one, by 0.35 eV on average.", "The remaining notes are on the crystal's structure and ground state.", "In our tests on compounds of Rh, Ir, Pd, Pt or Au with oxygen or a halogen, the gap in r²SCAN+rVV10 was typically 30 to 50% narrower than HSE06's, which may itself be too wide."], "values": {"refractive_index_at_long_wavelengths": 1.89, "electronic_permittivity": 3.57, "refractive_index_at_589_nm": 1.97, "refractive_index_at_589_nm_by_polarisation": {"across c": 1.98, "along c": 1.94}, "birefringence_at_long_wavelengths": 0.034, "birefringence_at_589_nm": 0.049, "abbe_number": 14, "onset_of_direct_absorption_at_1_per_μm_eV": 3.19, "onset_above_band_gap_eV": 0.23, "onset_of_direct_absorption_at_10_per_μm_eV": 3.81, "direct_absorption_at_589_nm_per_μm": 0, "efficiency_of_an_ideal_solar_cell_0.5_μm_thick_by_direct_absorption_percent": 2.9}, "structure": {"cell": {"a": 7.313, "c": 6.763}, "sites": [["Rb", "2d", "1/3", "2/3", 0.2971], ["Na", "1a", 0, 0, 0], ["Rh", "1b", 0, 0, 0.5], ["Br", "6i", 0.1628, 0.8372, 0.7117]], "relaxed_in": "r²SCAN+rVV10", "starting_structure": "a calculated one, made by putting other elements into a structure from the Materials Project or the Crystallography Open Database and relaxing it with the learned potential PET-OMat"}, "ground_state": {"method": "r²SCAN+rVV10", "program": "dft", "energy_above_hull_meV_per_atom": 14, "magnetic_order": "none"}, "notes_on_the_results": {"notes": ["Every transition is moved up by 1.21 eV, which makes the least direct gap 3.00 eV, as in HSE06. The band gap in HSE06 is 2.95 eV, and without phonons nothing is absorbed between the two.", "The transition across r²SCAN+rVV10's least direct gap, at L, is forbidden or nearly so: its Kane energy 2|p|²/m is under 0.01 eV. The first transition at that point whose mean Kane energy is 1 eV or more lies 1.50 eV higher.", "The polarisations' onsets lie close together: their spread, from where one reaches 1 per μm to where all do, is 0.01 eV.", "Up to 10 eV, the mean ε₂, smoothed by 0.1 eV, has peaks of 5.2 at 4.5 eV and 4.3 at 6.1 eV.", "Sunlight (AM1.5G) offers 2.1 mA/cm² above the band gap of 2.95 eV, of which a film 500 nm thick on a mirror, with no reflection at its front, absorbs 1.2. With only the radiative loss of a perfect absorber with that gap, a film's efficiency would be 2.9%."]}, "run_times": {"this_property": ["HSE06 single point with band energies (10 atoms, 48 k-points, bands at 1 k-point): 21 s on 16 vCPUs (Intel Xeon).", "r²SCAN+rVV10 single point with independent-particle optics (10 atoms, 4×4×4 k-mesh, 103 bands, k·p interpolation between the k-points): 49 s on 4 vCPUs (Intel Xeon).", "r²SCAN+rVV10 single point with independent-particle optics (10 atoms, 4×4×4 k-mesh, 1 k-point for the optics, 25 empty bands): 35 s on 4 vCPUs (Intel Xeon).", "Together these used 11 vCPU-minutes."]}}